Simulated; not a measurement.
{"formula": "La2TcO6", "space_group": "P2_1/c", "property": "band gap", "method": {"name": "HSE06, without phonons or spin–orbit coupling", "program": "dft", "known_error": "In our one test on a magnet of a 4d or 5d metal HSE06's gap was about 2 eV wider than the measured one, and in 44 magnetic insulators of 3d metals it missed by 0.7 eV on average."}, "notes": ["The least direct gap is taken within one spin.", "An atomic sphere holds only a third to three quarters of a 4d or 5d ion's spin.", "Coordinates of k are in the reciprocal axes of the conventional cell.", "The remaining notes are on the crystal's structure and ground state.", "r²SCAN can choose the wrong magnetic order, or give one to a crystal that really has none."], "caution": "Some of these results are doubtful; see the notes after them.", "structure": {"cell": {"a": 5.532, "b": 6.254, "c": 9.039, "beta": 121.75}, "sites": [["La", "4e", 0.2838, 0.0937, 0.7529], ["Tc", "2a", 0, 0, 0], ["O", "4e", 0.1063, 0.0513, 0.2374], ["O", "4e", 0.1914, 0.739, 0.0648], ["O", "4e", 0.3464, 0.1464, 0.0513]], "relaxed_in": "r²SCAN", "starting_structure": "a calculated one from the Alexandria database"}, "values": {"band_gap_eV": 1.36, "gap_type": "indirect", "valence_top_at": "zone-boundary point k = (0.5, 0, 0)", "conduction_bottom_at": "Γ", "least_direct_gap_eV": 1.53, "least_direct_gap_at": "zone-boundary point k = (0.5, 0, 0)", "sizes_of_the_largest_moments_within_atomic_spheres_μB": {"Tc": 0.51}}, "ground_state": {"method": "r²SCAN", "program": "dft", "energy_above_hull_meV_per_atom": 42, "band_gap_eV": 0.11, "magnetic_order": "ferromagnetic", "kind_of_order_is_decided_in_this_method": false}, "notes_on_the_results": {"notes": ["Both edges belong to the majority spin.", "HSE06 can hold up moments and open a false gap in a compound of a 4d or 5d metal that is really a metal, as many ruthenates and molybdates are.", "The remaining notes are on the crystal's structure and ground state.", "The magnetic order is undecided, since the lowest states are too close to rank with confidence.", "The gap depends on the order: in r²SCAN and on the same k-points, another state, with opposed spins and no net moment, has a gap that is 0.22 eV wider."]}, "run_times": {"this_property": ["HSE06 single point with band energies, 2 runs (18 atoms, 36 k-points, spin-polarised): 90 s (bands at 7 k-points) and 90 s (bands at 5 k-points) on 16 vCPUs (Intel Xeon)."]}}